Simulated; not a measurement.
{"formula": "BiScO3", "space_group": "R-3", "property": "spin–orbit splittings at the band edges", "method": {"name": "r²SCAN with spin–orbit coupling", "program": "dft", "known_error": "In our tests on 11 semiconductors with no atom heavier than tellurium, r²SCAN's split-off energies were typically 5% under the measured ones (in Carrier and Wei, arXiv:cond-mat/0403409), while its gaps are usually too narrow, and its spin splittings have had only one test against measurement (Sakano et al., arXiv:1205.3005)."}, "notes": ["The bands, and so the gap, were made self-consistent with spin–orbit coupling, with no atom moved.", "The crystal has an inversion, which with time reversal keeps every level twofold, so no band's spins are split.", "Coordinates of k are in the reciprocal axes of the conventional cell.", "The remaining notes are on the crystal's structure and ground state.", "With spin–orbit coupling a gap in r²SCAN is usually too narrow, so it needn't be nearer the real one than the gap without."], "values": {"r²SCAN_gap_without_the_coupling_eV": 2.78, "r²SCAN_gap_with_the_coupling_eV": 2.48, "valence_top_at": "zone-boundary point k = (0, 0, 1.5)", "conduction_bottom_at": "zone-boundary point k = (0, 0, 1.5)", "valence_spin_splitting_meV": 0, "valence_spin_splitting_coefficient_α_eV_Å": 0, "conduction_spin_splitting_meV": 0, "conduction_spin_splitting_coefficient_α_eV_Å": 0}, "structure": {"cell": {"a": 5.714, "c": 14.603}, "sites": [["Bi", "6c", 0, 0, 0.1378], ["Sc", "6c", 0, 0, 0.3538], ["O", "18f", 0.0296, 0.4152, 0.9178]], "relaxed_in": "r²SCAN", "starting_structure": "a calculated one from the Alexandria database"}, "ground_state": {"method": "r²SCAN", "program": "dft", "energy_above_hull_meV_per_atom": 93, "magnetic_order": "none"}, "notes_on_the_results": {"notes": ["Without the coupling, neither edge is a threefold level that lies clear of the other bands, so no split-off energy is given.", "The remaining notes are on the crystal's structure and ground state.", "Another structure of this formula, one from the Materials Project in space group C2/c, lies 68 meV per atom below the crystal.", "Without spin–orbit coupling, a wide gap in r²SCAN of an oxide of Bi is typically within about 10% of the measured edge of absorption."]}, "run_times": {"this_property": ["r²SCAN+SOC single point with band energies (10 atoms, 4×4×4 k-mesh, with a search for the band edges over many further k-points): 7 s on 16 vCPUs (AMD EPYC)."]}}